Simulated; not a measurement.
{"formula": "InGaAs2", "space_group": "I-42d", "property": "Seebeck coefficient against doping and temperature", "of": {"carriers": "electrons"}, "method": {"name": "Boltzmann equation at a constant relaxation time, on r²SCAN's bands with spin–orbit coupling and without rVV10", "program": "The DFT code and BoltzTraP2 26.3.1", "known_error": "In our tests on 18 doped crystals with gaps under 1 eV in r²SCAN, it missed 76 measured coefficients by 24 μV/K in the median, and nine in ten by under 100."}, "notes": ["BoltzTraP2 interpolated the bands from 142 k-points that symmetry leaves distinct, and misses further points near the edges by about 2 meV.", "The undoped values hang on the gap, and the coefficient above all on the assumption that electrons and holes have the same relaxation time. At 300 and 600 K they hold only for a perfect crystal, since a real one's defects can outnumber so few carriers. At 300 K the coefficient can be tens of μV/K off, since the sums count no state over 18 kT from the Fermi level.", "Each mass is that of one parabolic band with as many electrons and the same conductivity or Seebeck coefficient. Those are of the electrons alone, and count the undoped crystal's own among them.", "The values without an axis are for grains of all orientations side by side.", "While one sign of carrier conducts, the coefficient depends on how the relaxation time changes with energy, and not on its length. The second set of values has scattering in proportion to the density of states, which in doped crystals missed measurements by more, nearly always falling short, and sometimes had the wrong sign.", "Doping only moves the Fermi level in the static crystal's bands, which is crude at 10²¹ per cm³. Phonon drag and polarons are left out, and whether the crystal can be so doped or so heated isn't calculated."], "caution": "Some of these results are doubtful; see the notes after them.", "structure": {"cell": {"a": 5.875, "c": 11.654}, "sites": [["In", "4a", 0, 0, 0], ["Ga", "4b", 0, 0, 0.5], ["As", "8d", 0.2757, 0.25, 0.125]], "relaxed_in": "r²SCAN+rVV10", "starting_structure": "a calculated one from the Alexandria database"}, "values": {"net_doping_per_cm3": [1e+18, 1e+19, 1e+20, 1e+21], "seebeck_coefficient_microvolt_per_K": {"300 K": [-103, -35, null, null], "600 K": [-181, -70, null, null], "900 K": [-205, -110, null, null]}, "seebeck_coefficient_with_scattering_by_density_of_states_microvolt_per_K": {"300 K": [-52, -4, null, null], "600 K": [-111, -11, null, null], "900 K": [-144, -26, null, null]}, "seebeck_coefficient_by_axis_microvolt_per_K": {"a": {"300 K": [-104, -35, null, null], "600 K": [-181, -70, null, null], "900 K": [-206, -111, null, null]}, "c": {"300 K": [-103, -34, null, null], "600 K": [-181, -70, null, null], "900 K": [-205, -110, null, null]}}, "conductivity_over_relaxation_time_1e18_per_ohm_m_s": {"300 K": [0.61, 3.7, null, null], "600 K": [0.54, 3.5, null, null], "900 K": [0.58, 3.3, null, null]}, "conductivity_over_relaxation_time_by_axis_1e18_per_ohm_m_s": {"a": {"300 K": [0.61, 3.7, null, null], "600 K": [0.53, 3.5, null, null], "900 K": [0.57, 3.3, null, null]}, "c": {"300 K": [0.62, 3.7, null, null], "600 K": [0.54, 3.6, null, null], "900 K": [0.58, 3.3, null, null]}}, "undoped_seebeck_coefficient_microvolt_per_K": {"300 K": -601, "600 K": -287, "900 K": -185}, "undoped_seebeck_coefficient_with_scattering_by_density_of_states_microvolt_per_K": {"300 K": -689, "600 K": -320, "900 K": -201}, "undoped_seebeck_coefficient_by_axis_microvolt_per_K": {"a": {"300 K": -602, "600 K": -288, "900 K": -186}, "c": {"300 K": -599, "600 K": -285, "900 K": -184}}, "undoped_conductivity_over_relaxation_time_1e18_per_ohm_m_s": {"300 K": 0.00024, "600 K": 0.044, "900 K": 0.31}, "undoped_conductivity_over_relaxation_time_by_axis_1e18_per_ohm_m_s": {"a": {"300 K": 0.00024, "600 K": 0.044, "900 K": 0.3}, "c": {"300 K": 0.00024, "600 K": 0.045, "900 K": 0.31}}, "undoped_carriers_of_each_sign_per_cm3": {"300 K": 300000000000000.0, "600 K": 6.8e+16, "900 K": 5.8e+17}, "fermi_level_above_the_conduction_band_bottom_eV": {"300 K": [0.09, 0.32, null, null], "600 K": [0.06, 0.3, null, null], "900 K": [0.02, 0.28, null, null]}, "conductivity_mass_in_electron_masses": {"300 K": [0.046, 0.077, null, null], "600 K": [0.053, 0.08, null, null], "900 K": [0.062, 0.085, null, null]}, "seebeck_mass_in_electron_masses": {"300 K": [0.037, 0.054, null, null], "600 K": [0.041, 0.056, null, null], "900 K": [0.047, 0.063, null, null]}, "highest_power_factor_over_relaxation_time_1e10_W_per_m_K2_s": {"300 K": 0.67, "600 K": 2.3, "900 K": 6.7}, "doping_at_that_power_factor_per_cm3": {"300 K": 6e+17, "600 K": 3e+19, "900 K": 3e+19}, "seebeck_coefficient_at_that_power_factor_microvolt_per_K": {"300 K": -132, "600 K": -56, "900 K": -91}, "with_a_coefficient_of_at_least_100_microvolt_per_K": {"highest_power_factor_over_relaxation_time_1e10_W_per_m_K2_s": {"600 K": 1.9, "900 K": 4.4}, "doping_at_that_power_factor_per_cm3": {"600 K": 2e+18, "900 K": 1e+19}, "seebeck_coefficient_at_that_power_factor_microvolt_per_K": {"600 K": -128, "900 K": -100}}, "gap_of_these_bands_eV": 0.43}, "ground_state": {"method": "r²SCAN+rVV10", "program": "dft", "energy_above_hull_meV_per_atom": 8, "magnetic_order": "none"}, "notes_on_the_results": {"notes": ["The undoped crystal's own electrons and holes change the coefficient by 10 μV/K or more up to 10¹⁸ per cm³ at 900 K, and the second set's often at heavier doping and lower temperature too. Those values hang on the gap, and on giving electrons and holes the same relaxation time. r²SCAN usually makes a gap too narrow. HSE06 gives these bands a gap of 0.80 eV.", "The bands have a gap of 0.43 eV, against a gap of 0.53 eV without spin–orbit coupling.", "Within 0.3 eV of their bottom, the conduction bands have minima at Γ (one valley).", "A null Seebeck coefficient at one doping is where the Fermi level would lie over 0.5 eV beyond the gap, which wasn't calculated.", "The highest power factor is sought among the dopings of 10¹⁷ to 10²¹ per cm³ that give the coefficient the carriers' own sign, and leave the Fermi level within 0.5 eV of the gap. At 600 and 900 K it is still rising at one of those limits. At 600 and 900 K its coefficient is under 100 μV/K in size, so the carriers' own conduction of heat would leave a poor thermoelectric.", "The remaining notes are on the crystal's structure and ground state.", "Only estimates put some other structures of this formula higher, so one may still be lower. They rest partly on a stored DFT result in the DFT code's r²SCAN, shifted by a fit to the scale of the DFT code's r²SCAN+rVV10, and partly on a structure that a learned potential relaxed, and DFT didn't.", "At its size, the gap in r²SCAN+rVV10 is typically 20 to 40% too narrow, by our tests, and can be under half the real one."]}, "run_times": {"this_property": ["r²SCAN single point, 2 runs (8 atoms): 7 s (75 k-points) and 13 s (200 k-points) on 4 vCPUs (AMD EPYC).", "r²SCAN single point with band energies, 2 runs (8 atoms, 147 k-points): 11 s (bands at 3 k-points) and 21 s (bands at 70 k-points) on 4 vCPUs (AMD EPYC).", "r²SCAN+SOC single point with band energies, 4 runs (8 atoms, 5×5×5 k-mesh): from 16 s (bands at 16 k-points) to 30 s (bands at 72 k-points) on 16 vCPUs (AMD EPYC), summing to 80 s.", "BoltzTraP2, band interpolation and Boltzmann transport (8 atoms, 10 bands, 142 irreducible k-points): 9 s on 4 vCPUs (Intel Xeon).", "BoltzTraP2, band interpolation and search for valleys (8 atoms, 10 bands, 142 irreducible k-points): 9 s on 4 vCPUs (Intel Xeon).", "Together these used 26 vCPU-minutes."]}}